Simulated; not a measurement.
{"formula": "Mg3Al8", "space_group": "C2/m", "property": "orbital make-up of the electronic states", "method": {"name": "r²SCAN, with Löwdin's projections of the states", "program": "our DFT code", "known_error": "In our tests on 61 crystals, our DFT code and VASP agreed within 0.05 eV on a centre and 1 point on a share nine times in ten, but another choice of orbitals often changes a share by 10 to 60% of itself, and typically moves a centre by 0.1 eV, or by 0.3 for an early metal's d and 0.7 for a metal's p."}, "notes": ["Our DFT code projects the states on free atoms' orbitals, made orthogonal by Löwdin's method, and our own script averages over energy, so counts and shares are approximate.", "A shell's centre is the mean energy of the middle 80% of its filled states, over all its element's atoms, and its marks are the means around their 10% and 90% points. Its count includes its share of the bonds, so a formally empty shell has one too.", "Energies are from the Fermi level, and states are counted down to −17 eV. A shell may have gaps between its marks, so its centre is a mean and needn't be a level. Weight in a distant band can pull a mark far out, and the centre too.", "Densities of states are of both spins, and are converged to about 5%, except beside narrow peaks and in dips. Those at the Fermi level are averaged over about 0.1 eV, so beside a steep edge they take in its tail.", "The rest of the states lies in shells that aren't named, such as most elements' outer s, or in no orbital, as between the atoms. Most metals' empty p shells aren't projected on, so their neighbours' counts and shares take in part of that weight."], "values": {"filled_shells": {"Al 3p": {"electrons_per_atom": 2.4, "centre_eV": -3.8, "lower_mark_eV": -7.8, "upper_mark_eV": -0.7}}, "states_at_the_fermi_level_per_eV_per_atom": 0.37, "mean_states_per_eV_per_atom_in_ranges_from_the_fermi_level": {"−1.5 to 0 eV": 0.36, "−0.3 to 0 eV": 0.38, "0 to 0.3 eV": 0.38, "0 to 1.5 eV": 0.38}, "shares_at_the_fermi_level_percent": {"Al 3p": 62, "the rest": 38}, "states_at_the_fermi_level_per_eV_per_atom_of_its_element": {"Al 3p": 0.32}}, "structure": {"cell": {"a": 9.272, "b": 4.102, "c": 10.466, "beta": 104.72}, "sites": [["Mg", "2a", 0, 0, 0], ["Mg", "4i", 0.0905, 0, 0.6402], ["Al", "4i", 0.1825, 0, 0.2731], ["Al", "4i", 0.2734, 0, 0.9114], ["Al", "4i", 0.3603, 0, 0.5465], ["Al", "4i", 0.4555, 0, 0.1809]], "relaxed_in": "r²SCAN", "starting_structure": "a calculated one from the Alexandria database"}, "ground_state": {"method": "r²SCAN", "program": "our DFT code", "energy_above_hull_meV_per_atom": 35, "magnetic_order": "none"}, "notes_on_the_results": {"notes": ["Within 1.5 eV of the Fermi level the density of states, per eV and atom and averaged over about 0.1 eV, is highest (0.42) at +1.40 eV. Within 1.5 eV of the Fermi level it is lowest (0.32) at −1.40 eV."]}, "run_times": {"this_property": ["Our DFT code, r²SCAN single point with density of states (11 atoms, 400 k-points, 2,268-point k-mesh for the density of states): 25 s on 16 vCPUs (AMD EPYC)."]}}